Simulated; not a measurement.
{"formula": "Y3Al5O12", "space_group": "Ia-3d", "property": "point defect", "of": {"defect": "Ta on Al's site", "site": ["Al", "16a", 0, 0, 0]}, "method": {"name": "DD-RSH-CAM supercell at one k-point, with the atoms relaxed from where r²SCAN left them after a search in PBEsol, and corrected for its size, with r²SCAN's changes of energy in a larger supercell of 160 atoms", "program": "VASP 6.6.1, with our DFT code for the band gap and the permittivities, and pydefect 0.10.1 for the correction", "known_error": "Only four levels of V to Ni in semiconductors were checked, which were 0.5 eV from measured ones on average and up to 1.2; those tests had no larger supercell, no relaxation in the hybrid and no 4d or 5d guest. This method failed a later check on impurities of many sorts, though it would have passed without the cases in Ge. It missed 6 of 24 measured levels, and we allowed at most a fifth. With each missed one put at a band edge, it was off by 19% of the gap on average, and a guess of mid-gap by 28%. That leaves out 82 more, which it hadn't settled or hadn't been run for. Of the 17 in hosts other than Ge it missed 3, and was off by 14%, against that guess's 25%."}, "notes": ["Where Ta has a partly filled d or f shell, its levels are less sure, since its starting structures and spins come from semilocal functionals, and a hybrid too can misplace such a shell.", "Each charge's spin was chosen at a k-point that splits degenerate levels, and in PBEsol unless another came close there, so a higher one may be the true one. Only the nearest neighbours are listed, so longer bonds may be left out. An element's sites are numbered in the order in which the structure lists them.", "Spin–orbit coupling is left out, though it is strong in the 5d shell of Ta, so any level or spin that involves that shell is less sure.", "The remaining notes are on the crystal's structure and ground state.", "The gap in r²SCAN is typically 20 to 30% too narrow, by our tests."], "caution": "Some of these results are doubtful; see the notes after them.", "structure": {"cell": {"a": 12.01}, "sites": [["Y", "24c", 0.125, 0, 0.25], ["Al", "16a", 0, 0, 0], ["Al", "24d", 0.375, 0, 0.25], ["O", "96h", 0.0307, 0.0504, 0.6489]], "relaxed_in": "r²SCAN", "starting_structure": "a measured one from the Crystallography Open Database"}, "values": {"host_band_gap_eV": 8.15, "stable_charges": [2, 1, 0, -2], "further_charges_may_be_stable": true, "transition_levels": [{"charges": "+2/+1", "above_valence_band_eV": 5.58, "below_conduction_band_eV": 2.57}, {"charges": "+1/0", "above_valence_band_eV": 6.6, "below_conduction_band_eV": 1.55}, {"charges": "0/-2", "above_valence_band_eV": 7.4, "below_conduction_band_eV": 0.74}], "capture_of_a_carrier": {"charge_before": 1, "captures": "hole", "zero_phonon_line_eV": 5.58, "relaxation_energy_eV": 1.26, "mean_phonon_energy_meV": 87, "huang_rhys_factor": 14.5, "classical_barrier_to_nonradiative_capture_eV": 3.71, "emission_peak_if_radiative_eV": 4.32, "emission_width_at_300_K_eV": 0.81}}, "ground_state": {"method": "r²SCAN", "program": "our DFT code", "energy_above_hull_meV_per_atom": 0, "magnetic_order": "none"}, "notes_on_the_results": {"notes": ["Charges from +2 to −2 were calculated, in a supercell of 80 atoms whose images lie 10.4 Å apart. There, at one mean-value k-point, away from Γ, VASP relaxed 41 defect structures with PBEsol, and then, with r²SCAN, the best at each charge that the defect held. A relaxation stops, often at its first step in the second functional, once it is predicted to gain under 4 meV more in the first or 8 meV in the second, and that gain is counted. One that runs out of steps may have up to 50 meV left. The size correction (after Kumagai and Oba) uses a static permittivity of 11.1. Each of two sites of Al had its own search through the charges. The numbers here are for the site Al1, on which the defect costs least in r²SCAN, to within 0.05 eV, at a charge of 0.", "VASP then relaxed the perfect cell and five of the defect's structures in DD-RSH-CAM, on the same lattice. The perfect cell's atoms moved by up to 0.02 Å, which gained 0.06 eV, and the defect's structures were given the same moves beforehand. The valence-band top is the perfect cell's highest level, moved by r²SCAN's step from its k-point to the true top. The gap of 8.15 eV is DD-RSH-CAM's by our DFT code on r²SCAN's structure, plus the 0.04 eV by which relaxing widened it at the cell's k-point. DD-RSH-CAM's share of exact exchange falls from 100% at short range to 29% at long range, which is the inverse of the crystal's electronic permittivity, and is half way between at 0.3 Å.", "With r²SCAN, VASP also relaxed the states that are stable or nearly so in a larger supercell, of 160 atoms whose images lie 12.0 Å apart, and corrected them likewise. That changed their energies by −0.01 eV at +2, −0.01 eV at +1, −0.03 eV at 0, −0.04 eV at −1 and −0.05 eV at −2. DD-RSH-CAM wasn't run in that cell, and its energies at those charges are given the same changes.", "As the Fermi level rises through the gap, the defect's charge goes from +2 to +1, then 0, then −2. (+2/+1) lies 5.58 eV above the valence-band top and 2.57 eV below the conduction-band bottom. (+1/0) lies 6.60 eV above the valence-band top and 1.55 eV below the conduction-band bottom. (0/−2) lies 7.40 eV above the valence-band top and 0.74 eV below the conduction-band bottom. It takes more than one electron at once, but there the charge −1 lies 0.03 eV higher, so near that a negative U isn't shown.", "Counting from the valence-band top, the study from r²SCAN's energies, in HSE06's gap of 6.3 eV, has (+2/+1) at 4.71 eV; (+1/0) at 5.48 eV; (0/−1) at 5.75 eV. That puts (+2/+1) 1.54 eV, (+1/0) 0.77 eV and (0/−1) 0.50 eV below HSE06's conduction-band bottom.", "At a charge of +2, it has 6 O at 1.96 Å, where Al had 6 O at 1.92 Å. At a charge of +1, with one unpaired electron and 85% of the atoms' spin on one Ta, it has 6 O at 1.98 to 2.06 Å, where Al had 6 O at 1.92 Å. At a charge of 0, with two unpaired electrons and 89% of the atoms' spin on one Ta, it has 6 O at 2.09 to 2.16 Å, where Al had 6 O at 1.92 Å. At a charge of −2, with two unpaired electrons and 90% of the atoms' spin on one Ta, it has 6 O at 2.11 to 2.21 Å, where Al had 6 O at 1.92 Å, and lies 0.3 Å off the site.", "The defect's own relaxation in DD-RSH-CAM gained 0.03 eV at +2, 0.03 eV at +1, 0.24 eV at 0, 0.03 eV at −1 and 0.04 eV at −2.", "At a charge of +1 the defect can capture a hole from the valence-band top, which frees 5.58 eV. The atoms then move, by 1.5 amu^½ Å in mass-weighted distance, and give 1.26 eV to phonons, so the emission peaks at 4.32 eV. Of that relaxation, 0.44 eV is the correction for the cell's size, mostly for the ions' polarisation beyond it. The motion and its forces are only those within the cell. By the forces that set off that motion, the phonons' mean energy is 87 meV, and so the Huang–Rhys factor is 14. That makes the band 0.78 eV wide at half its height in the cold, and 0.81 eV at 300 K. The two states' parabolas cross 3.7 eV up, which is the classical barrier to capture without light. Any error in DD-RSH-CAM's gap passes into these energies. Stiff modes rule the phonons' mean energy, so the Huang–Rhys factor is a lower bound. This isn't the light of a transition within Ta's own d or f shells, which wasn't calculated. This hybrid's light wasn't checked against measurement.", "The levels on the other site are only for information, and are from r²SCAN's energies in the first supercell, counted from HSE06's valence-band top. On Al2 it costs 1.33 eV more in mid-gap, and has (+2/+1) at 4.51 eV; (+1/0) at 5.27 eV; (0/−1) at 6.02 eV.", "In r²SCAN another spin lay about as low at a charge of 0. The hybrid may not have been run with that spin, so such a charge may be more stable than it seems here.", "In the study in r²SCAN, the last electron at a charge of −2 is bound hardly more deeply, if at all, than one that traps itself in the perfect crystal, which gains perhaps 0.25 eV with its self-interaction avoided. So it may belong or pass to the host, and that charge may not be stable. In our tests on nine oxides of Zn, Cd or main-group metals, DD-RSH-CAM's gap was always wider than the measured one, by 0.7 eV on average. So this gap may be too wide, and levels may lie nearer one edge or both than is given.", "The functionals r²SCAN, HSE06 and DD-RSH-CAM agree that this defect can turn positive (a donor level) or negative (an acceptor level), but not on its charges: in r²SCAN it is stable at a charge of +2, +1, 0 and −1; in HSE06 at +2, +1, 0, −1 and −2; in DD-RSH-CAM at +2, +1, 0 and −2. A level counts here however deep it is, and needn't dope the crystal. Further charges may be stable in DD-RSH-CAM. Of the levels that can be compared, (+2/+1) differs most: r²SCAN, HSE06 and DD-RSH-CAM put it 75%, 72% and 68% of the way up their gaps, and differ by 7% of the gap. These results aren't independent: each hybrid starts from r²SCAN's structures and spins and tries no other charge, and r²SCAN takes HSE06's band edges."]}, "run_times": {"this_property": ["Our DFT code, r²SCAN DFPT permittivity and Born charges with their ground state (80 atoms, 3×3×3 k-mesh, further k-points of its own for the field's response): 52 s on 16 vCPUs (Intel Xeon).", "Our DFT code, RPA@r²SCAN dielectric matrix at one q-point with its ground state (80 atoms, 1 k-point, 3,614 empty bands, 100 eV screening cutoff): 3.1 min on 16 vCPUs (AMD EPYC).", "Our DFT code, DD-RSH-CAM single point (80 atoms, 2×2×2 k-mesh): 2.1 min on 16 vCPUs (AMD EPYC).", "Our DFT code, DD-RSH-CAM's screened stand-in single point with band energies (80 atoms, 2×2×2 k-mesh, bands at 1 k-point): 2.2 min on 32 vCPUs (AMD EPYC).", "Our DFT code, r²SCAN single point (80 atoms, 3×3×3 k-mesh): 9 s on 16 vCPUs (AMD EPYC).", "Our DFT code, HSE06 single point with band energies (80 atoms, 2×2×2 k-mesh, bands at 1 k-point): 2.5 min on 32 vCPUs (AMD EPYC).", "Our DFT code, r²SCAN single point with band energies (80 atoms, 3×3×3 k-mesh, bands at 4 k-points): 14 s on 16 vCPUs (AMD EPYC).", "Our DFT code, r²SCAN DFPT Γ-point phonons, permittivity and Born charges with their ground state (80 atoms, 3×3×3 k-mesh, further k-points of its own for the field's response): 4.8 min on 16 vCPUs (AMD EPYC).", "pydefect, finite-size charge corrections, 48 runs: 1 to 3 s each on 4 vCPUs (AMD EPYC), summing to 1.7 min.", "Its runs, timed or not, include those on the perfect crystal, and the semilocal search for the defect's structures."]}}